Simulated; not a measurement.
{"formula": "PdAuTeO6", "space_group": "C2/c", "property": "phonon spectrum", "method": {"name": "harmonic phonons by finite displacements in r²SCAN", "program": "The DFT code for the forces and phonopy 4.13 for the interpolation, with our own scripts for the force constants and sums", "known_error": "In our tests of r²SCAN on magnetic insulators, mostly with a U, the highest optical frequency at Γ, without any longitudinal shift, was typically 1% from the measured one and at worst 35% (17 crystals), and the entropy, which lacks the spins' part, up to 22% too low (4)."}, "notes": ["The force constants are from frozen waves at 6 distinct wavevectors, on a superlattice that is at least 10 Å across.", "The LO–TO splitting is from Born charges and ε∞ found by perturbation theory with PBEsol+U, on the crystal as relaxed in PBEsol+U, with a U of 2.5 eV on Au, so the longitudinal modes and the highest frequency are less sure than the rest.", "The optical frequencies at Γ are without the shift of the longitudinal modes.", "The sums over the modes are given whether or not the crystal survives to each temperature, and leave out anharmonicity, thermal expansion and the spins' part.", "An instability between the calculated wavevectors could be missed, as could a weak one to a uniform strain.", "The Debye temperature is that of a Debye spectrum with the same mean frequency, and can lie far from the usual one, which rests on the sound waves.", "The dispersion's lines are in the reciprocal axes of the conventional cell, and run from Γ up to the wave that doubles the primitive cell. A point with * is interpolated, which is least sure for the lowest branches, and can make a real mode imaginary. At ζ = 0 the longitudinal modes have their shift for that direction.", "Wavevectors q are in the reciprocal axes of the conventional cell. After ≡ comes the shortest equivalent one.", "The values leave out spin–orbit coupling.", "The remaining notes are on the crystal's structure and ground state.", "r²SCAN can choose the wrong magnetic order, or give one to a crystal that really has none."], "caution": "The crystal's structure or ground state is in some doubt; see the notes after the results.", "structure": {"cell": {"a": 5.094, "b": 9.191, "c": 9.672, "beta": 94.94}, "sites": [["Pd", "4e", 0, 0.3735, 0.25], ["Au", "4a", 0, 0, 0], ["Te", "4e", 0, 0.7044, 0.25], ["O", "8f", 0.1571, 0.4592, 0.8616], ["O", "8f", 0.19, 0.1462, 0.8661], ["O", "8f", 0.2039, 0.2213, 0.357]], "relaxed_in": "r²SCAN", "starting_structure": "a calculated one from the Alexandria database"}, "values": {"has_imaginary_modes": false, "highest_frequency_cm-1": 672, "optical_frequencies_at_gamma_cm-1": [62, 64, 87, 90, 118, 126, 137, 148, 156, 177, 184, 223, 224, 225, 232, 242, 257, 296, 298, 306, 309, 321, 323, 323, 324, 334, 341, 490, 498, 503, 504, 515, 515, 528, 530, 540, 554, 556, 562, 562, 571, 572, 587, 592, 592, 600, 620, 638, 642, 664, 667], "highest_longitudinal_frequency_at_gamma_cm-1": 668, "frequencies_at_zone_boundary_cm-1": {"q = (0, 0, 1/2)": [32, 32, 37, 37, 72, 72, 100, 100, 140, 140, 153, 153, 181, 181, 218, 218, 235, 235, 250, 250, 297, 297, 307, 307, 323, 323, 323, 323, 338, 338, 496, 496, 504, 504, 517, 517, 528, 528, 540, 540, 559, 559, 570, 570, 573, 573, 603, 603, 616, 616, 639, 639, 666, 666], "q = (1/2, 1/2, 1/2)": [71, 78, 83, 85, 86, 97, 113, 115, 123, 145, 149, 151, 189, 195, 216, 217, 223, 233, 244, 250, 266, 272, 286, 290, 303, 311, 330, 331, 345, 349, 488, 505, 506, 510, 520, 535, 540, 541, 547, 549, 560, 560, 566, 566, 575, 578, 596, 602, 616, 620, 639, 647, 666, 671], "q = (1, 0, 0) ≡ (0, 1, 0)": [72, 77, 80, 82, 93, 97, 111, 111, 124, 126, 140, 152, 191, 200, 210, 212, 218, 237, 252, 260, 263, 271, 285, 290, 303, 313, 327, 331, 347, 355, 485, 498, 505, 507, 525, 526, 530, 535, 547, 560, 566, 567, 567, 580, 588, 593, 597, 603, 608, 623, 635, 643, 661, 669], "q = (1/2, 1/2, 0)": [73, 75, 77, 80, 91, 110, 112, 120, 120, 132, 138, 167, 187, 199, 214, 217, 227, 230, 242, 252, 260, 279, 281, 289, 298, 317, 329, 333, 344, 349, 483, 504, 510, 511, 524, 529, 538, 541, 550, 554, 557, 560, 565, 569, 573, 578, 594, 605, 607, 623, 641, 646, 667, 670], "q = (1, 0, 1/2) ≡ (0, 1, 1/2)": [73, 73, 85, 85, 98, 98, 106, 106, 132, 132, 140, 140, 194, 194, 210, 210, 230, 230, 256, 256, 271, 271, 284, 284, 309, 309, 328, 328, 351, 351, 491, 491, 511, 511, 520, 520, 534, 534, 554, 554, 566, 566, 574, 574, 588, 588, 601, 601, 616, 616, 638, 638, 666, 666]}, "dispersion_cm-1": {"(ζ, 0, 0)": {"ζ = 0": [0, 0, 0, 62, 64, 87, 90, 118, 126, 137, 148, 158, 177, 184, 224, 224, 225, 232, 242, 257, 296, 298, 306, 311, 321, 323, 323, 324, 334, 341, 490, 498, 503, 504, 515, 520, 530, 540, 540, 555, 556, 562, 562, 571, 572, 592, 592, 598, 599, 620, 638, 642, 664, 668], "ζ = 1/2*": [72, 74, 81, 93, 105, 110, 121, 122, 123, 130, 148, 155, 171, 194, 205, 211, 221, 226, 248, 251, 277, 279, 295, 295, 298, 306, 326, 326, 348, 352, 485, 503, 509, 511, 524, 524, 538, 538, 550, 553, 561, 561, 564, 570, 575, 584, 591, 601, 608, 622, 643, 644, 668, 670], "ζ = 1": [72, 77, 80, 82, 93, 97, 111, 111, 124, 126, 140, 152, 191, 200, 210, 212, 218, 237, 252, 260, 263, 271, 285, 290, 303, 313, 327, 331, 347, 355, 485, 498, 505, 507, 525, 526, 530, 535, 547, 560, 566, 567, 567, 580, 588, 593, 597, 603, 608, 623, 635, 643, 661, 669]}, "(0, ζ, 0)": {"ζ = 0": [0, 0, 0, 62, 64, 87, 90, 118, 128, 137, 148, 156, 177, 184, 223, 224, 225, 233, 242, 257, 296, 306, 309, 314, 321, 323, 323, 324, 334, 341, 490, 498, 503, 504, 515, 528, 530, 539, 553, 554, 556, 562, 567, 571, 586, 587, 592, 592, 599, 620, 638, 644, 664, 667], "ζ = 1/2*": [37, 50, 76, 76, 81, 96, 112, 117, 138, 139, 139, 155, 161, 166, 217, 225, 226, 230, 258, 261, 280, 287, 297, 305, 308, 318, 323, 327, 341, 349, 487, 500, 505, 510, 517, 521, 537, 537, 549, 555, 555, 568, 571, 582, 583, 587, 594, 596, 605, 621, 639, 641, 662, 668], "ζ = 1": [72, 77, 80, 82, 93, 97, 111, 111, 124, 126, 140, 152, 191, 200, 210, 212, 218, 237, 252, 260, 263, 271, 285, 290, 303, 313, 327, 331, 347, 355, 485, 498, 505, 507, 525, 526, 530, 535, 547, 560, 566, 567, 567, 580, 588, 593, 597, 603, 608, 623, 635, 643, 661, 669]}, "(0, 0, ζ)": {"ζ = 0": [0, 0, 0, 62, 64, 87, 90, 118, 126, 142, 148, 158, 177, 185, 223, 224, 225, 232, 242, 257, 296, 298, 306, 309, 321, 323, 324, 324, 334, 341, 490, 498, 503, 504, 515, 515, 530, 530, 540, 554, 556, 562, 562, 571, 572, 587, 592, 599, 609, 620, 638, 642, 664, 667], "ζ = 1/4*": [17, 17, 34, 53, 57, 92, 93, 104, 135, 142, 149, 156, 178, 184, 218, 221, 230, 235, 244, 255, 296, 297, 306, 308, 322, 323, 323, 324, 336, 341, 492, 500, 501, 505, 515, 519, 527, 531, 538, 548, 558, 561, 566, 571, 572, 580, 596, 605, 610, 619, 639, 641, 664, 667], "ζ = 1/2": [32, 32, 37, 37, 72, 72, 100, 100, 140, 140, 153, 153, 181, 181, 218, 218, 235, 235, 250, 250, 297, 297, 307, 307, 323, 323, 323, 323, 338, 338, 496, 496, 504, 504, 517, 517, 528, 528, 540, 540, 559, 559, 570, 570, 573, 573, 603, 603, 616, 616, 639, 639, 666, 666]}}, "density_of_states": {"bin_width_cm-1": 40, "percent_of_modes": [1, 5, 8, 8, 4, 7, 6, 9, 7, 0, 0, 0, 9, 12, 12, 6, 6]}, "mean_frequency_cm-1": 367, "mean_frequency_by_element_cm-1": {"Pd": 262, "Au": 114, "Te": 235, "O": 448}, "debye_temperature_of_the_mean_frequency_K": 704, "widest_gap_cm-1": 126, "branch_groups": [{"branches": 30, "range_cm-1": [0, 357], "kinetic_energy_percent": {"O": 46, "Au": 20, "Te": 18, "Pd": 16}}, {"branches": 20, "range_cm-1": [483, 625], "kinetic_energy_percent": {"O": 92}}, {"branches": 2, "range_cm-1": [634, 648], "kinetic_energy_percent": {"O": 98}}, {"branches": 2, "range_cm-1": [661, 672], "kinetic_energy_percent": {"O": 88, "Te": 11}}], "zero_point_energy_meV_per_atom": 68.2, "vibrational_free_energy_meV_per_atom": {"50 K": 68, "100 K": 66, "200 K": 57, "298 K": 41, "600 K": -45, "1000 K": -214}, "vibrational_entropy_J_per_K_mol_atoms": {"50 K": 1.6, "100 K": 5.2, "200 K": 12.7, "298 K": 19.4, "600 K": 34.2, "1000 K": 46.4}, "isochoric_heat_capacity_J_per_K_mol_atoms": {"50 K": 3.2, "100 K": 7.6, "200 K": 14.6, "298 K": 18.7, "600 K": 23.0, "1000 K": 24.2}, "isochoric_specific_heat_at_298_K_J_per_g_K": 0.32, "mean_on_site_force_constant_N_per_m": {"Pd": 592, "Au": 195, "Te": 593, "O": 216}, "rms_displacement_along_one_axis_at_298_K_Å": {"Pd": 0.065, "Au": 0.072, "Te": 0.065, "O": 0.087}, "rms_displacement_along_one_axis_at_0_K_Å": {"Pd": 0.03, "Au": 0.03, "Te": 0.029, "O": 0.055}, "rms_displacement_by_axis_at_298_K_Å": {"Pd": {"a": 0.058, "b": 0.061, "c": 0.074}, "Au": {"a": 0.07, "b": 0.076, "c": 0.071}, "Te": {"a": 0.061, "b": 0.06, "c": 0.073}, "O": {"a": 0.084, "b": 0.084, "c": 0.093}}}, "ground_state": {"method": "r²SCAN", "program": "dft", "energy_above_hull_meV_per_atom": 55, "magnetic_order": "antiferromagnetic", "kind_of_order_is_decided_in_this_method": false}, "notes_on_the_results": {"notes": ["The zone's boundary is listed only where a wave doubles the cell. The softest mode there has 29% of its kinetic energy on Te, 26% on Au, 24% on Pd and 21% on O.", "The forces are those of its calculated antiferromagnetic order at 0 K.", "The remaining notes are on the crystal's structure and ground state.", "The crystal's relaxation began in space group P-31c with 18 atoms in the primitive cell, and didn't keep that symmetry.", "The magnetic order is undecided, since the states that were compared may fill their orbitals differently.", "Against the structure on which the magnetic orders were first compared, the lowest one's relaxation strains the crystal by up to 4.8% and shifts atoms by up to 0.40 Å.", "The ground state's band edges weren't searched for again with spin–orbit coupling, so its gap with that may be too wide.", "Without a U, the gap in r²SCAN of a compound with moments on an open d shell can be several times too narrow."]}, "run_times": {"this_property": ["r²SCAN single point, 134 runs (spin-polarised): from 54 s (36 atoms, 128 k-points) to 8.2 min (72 atoms, 4×4×4 k-mesh) on 16 vCPUs, summing to 6.9 h.", "PBEsol+U single point, 2 runs (36 atoms, 24 k-points, spin-polarised): 52 to 66 s each on 4 vCPUs (Intel Xeon).", "PBEsol+U single point, 2 runs (36 atoms, spin-polarised): 23 s (90 k-points) and 24 s (96 k-points) on 16 vCPUs (AMD EPYC).", "PBEsol+U search for the lowest filling of the orbitals (36 atoms, 6 k-points, spin-polarised, light settings): 41 s on 4 vCPUs (Intel Xeon).", "PBEsol+U relaxation (36 atoms, 54 k-points, spin-polarised, 6 steps): 62 s on 16 vCPUs (Intel Xeon).", "PBEsol+U single point with band energies, 2 runs (36 atoms, 90 k-points, spin-polarised): 44 s (bands at 48 k-points) and 48 s (bands at 121 k-points) on 16 vCPUs (AMD EPYC).", "PBEsol+U DFPT permittivity and Born charges with their ground state (36 atoms, 90 k-points, 300-point k-mesh for the density and further k-points of its own for the field's response, spin-polarised): 25 min on 32 vCPUs (Intel Xeon).", "phonopy, phonon spectrum and thermal properties from given force constants (18 atoms): 9 s on 4 vCPUs (AMD EPYC).", "phonopy, phonon density of states from given force constants (18 atoms): 5 s on 4 vCPUs (AMD EPYC).", "phonopy, phonon dispersion from given force constants (18 atoms): 2 s on 4 vCPUs (AMD EPYC).", "Together these used 125 vCPU-hours."]}}